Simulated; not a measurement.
{"formula": "Au5In4Al", "space_group": "P1", "property": "Mössbauer parameters", "of": {"nucleus": "197Au"}, "method": {"name": "r²SCAN", "program": "dft", "known_error": "Those of linear gold(I) were 11 to 38% too small, and those of square-planar gold(III) up to 1.9 mm/s off, most of all where the measured one is near zero."}, "notes": ["Spin–orbit coupling is left out, which can move the gradients at and beside Au and In. In our tests it moved some heavy elements' by next to nothing, and Bi's in Bi₂Se₃ by over half.", "Where the asymmetry is near 1, the signs and Vzz's axis say little.", "The line was fitted to shifts from −1.47 to +2.45 mm/s, so one outside that range may be further off."], "structure": {"cell": {"a": 4.625, "b": 6.909, "c": 7.153, "alpha": 77.75, "beta": 80.98, "gamma": 71.58}, "sites": [["Au", "1a", 0, 0, 0], ["Au", "1a", 0.156, 0.5264, 0.4066], ["Au", "1a", 0.3066, 0.0647, 0.4268], ["Au", "1a", 0.6003, 0.9196, 0.771], ["Au", "1a", 0.7443, 0.3036, 0.2563], ["In", "1a", 0.2244, 0.6834, 0.7385], ["In", "1a", 0.3047, 0.2967, 0.0242], ["In", "1a", 0.5758, 0.7356, 0.1651], ["In", "1a", 0.798, 0.3028, 0.6607], ["Al", "1a", 0.8836, 0.9026, 0.4039]], "relaxed_in": "r²SCAN", "starting_structure": "a calculated one from the Alexandria database"}, "values": {"sites": {"Au1": {"isomer_shift_mm_per_s": null, "quadrupole_splitting_mm_per_s": 0.97, "Vzz_1e21_V_per_m2": 8.81, "asymmetry": 0.47, "Vzz_axis": "at 39° to its shortest bond (to Al)"}, "Au2": {"isomer_shift_mm_per_s": null, "quadrupole_splitting_mm_per_s": 1.64, "Vzz_1e21_V_per_m2": 13.9, "asymmetry": 0.83, "Vzz_axis": "at 80° to its shortest bond (to Al)"}, "Au3": {"isomer_shift_mm_per_s": null, "quadrupole_splitting_mm_per_s": -1.78, "Vzz_1e21_V_per_m2": -15.3, "asymmetry": 0.79, "Vzz_axis": "at 23° to its shortest bond (to Al)"}, "Au4": {"isomer_shift_mm_per_s": null, "quadrupole_splitting_mm_per_s": 1.7, "Vzz_1e21_V_per_m2": 15.2, "asymmetry": 0.57, "Vzz_axis": "at 84° to its shortest bond (to Al)"}, "Au5": {"isomer_shift_mm_per_s": null, "quadrupole_splitting_mm_per_s": -1.38, "Vzz_1e21_V_per_m2": -12.2, "asymmetry": 0.63, "Vzz_axis": "at 39° to its shortest bond (to Al)"}}}, "ground_state": {"method": "r²SCAN", "program": "dft", "energy_above_hull_meV_per_atom": 96, "magnetic_order": "none"}, "notes_on_the_results": {"notes": ["The parameters are for atoms at rest. Velocities are for the γ ray of 77.3 keV. The splitting has the sign of eQVzz, for the ground level's tabulated quadrupole moment Q of +547 mb (Stone, IAEA, INDC(NDS)-0833, 2021). A site's number counts its element's sites in the structure's order.", "At Au1 the isomer shift comes out as +2.34 mm/s.", "At Au2 the isomer shift comes out as +3.36 mm/s.", "At Au3 the isomer shift comes out as +3.61 mm/s.", "At Au4 the isomer shift comes out as +2.88 mm/s.", "At Au5 the isomer shift comes out as +2.31 mm/s.", "By Löwdin's projections in the DFT code, Au2's d orbitals hold 9.67 electrons, and dxy + dx²−y² − (dxz + dyz)/2 − dz² is −0.04, with z along the axis of Vzz; Au3's d orbitals hold 9.65 electrons, and dxy + dx²−y² − (dxz + dyz)/2 − dz² is +0.04, with z along the axis of Vzz; Au4's d orbitals hold 9.66 electrons, and dxy + dx²−y² − (dxz + dyz)/2 − dz² is −0.04, with z along the axis of Vzz. These counts move charge from anions to cations, so they compare only between sites with like neighbours, and to about 0.03 electron. A positive imbalance makes Vzz more positive, but uneven p orbitals, which aren't counted, often outweigh it.", "The isomer shift is against a source in Pt, from the density at the nucleus by a straight line that is fitted to the measured shifts of 12 sites. It misses those by nearly a fifth of their range, so the shift isn't given as a value."]}, "run_times": {"this_property": ["r²SCAN single point with electric field gradients (10 atoms, 2,052 k-points): 10 min on 16 vCPUs (Intel Xeon).", "r²SCAN single point with electric field gradients on a coarser k-mesh as a check (10 atoms, 896 k-points): 3.9 min on 16 vCPUs (Intel Xeon).", "r²SCAN single point (10 atoms, 462 k-points): 44 s on 16 vCPUs (AMD EPYC).", "Together these used 4.0 vCPU-hours."]}}